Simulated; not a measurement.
{"formula": "VRu3Si2", "space_group": "P4/mmm", "property": "magnetocrystalline anisotropy and orbital moments", "method": {"name": "r²SCAN with spin–orbit coupling, in the projected form, by second variation, summed by tetrahedra", "program": "dft", "known_error": "On 20 ferromagnetic metals in our tests, given their measured structures and orders, it had the measured easy direction for 16 and the anisotropy constant within a factor of two for 10, but another order can reverse its sign. r²SCAN has no unique form for spins that can tilt. On 60 random magnets with small cells, in the DFT code but with smearing, older PAW data and coarser k-meshes, the spin–orbit part in its multicollinear form, which we trust less, differed from the projected form's by a median of 21%, and had the other sign for 6. In the projected form, second variation came within 10% of self-consistent runs for 56 of the 58 of those that had both."}, "notes": ["The anisotropy is for 0 K, and includes the dipolar energy. We haven't tested the orbital moments against measurements.", "An element's sites are numbered as they come in the structure.", "The remaining notes are on the crystal's structure and ground state.", "r²SCAN can give a metal moments that are too large, or that the real one lacks, and can choose the wrong order."], "caution": "Some of these results are doubtful; see the notes after them.", "values": {"anisotropy_constant_MJ_per_m3": -0.09, "anisotropy_energy_meV_per_magnetic_atom": -0.043, "easy_plane_at_right_angles_to": "c", "direction_is_clear_of_the_k_point_error": true, "spin_magnetisation_T": 0.18, "orbital_moments_μB": {"spins along c": {"V": 0.007, "Ru2": 0.002}, "spins along a": {"V": -0.011, "Ru2": 0.006}}}, "structure": {"cell": {"a": 2.921, "c": 8.937}, "sites": [["V", "1a", 0, 0, 0], ["Ru", "1d", 0.5, 0.5, 0.5], ["Ru", "2h", 0.5, 0.5, 0.1785], ["Si", "2g", 0, 0, 0.335]], "relaxed_in": "r²SCAN", "starting_structure": "a calculated one from the Alexandria database"}, "ground_state": {"method": "r²SCAN", "program": "dft", "energy_above_hull_meV_per_atom": 63, "magnetic_order": "ferromagnetic", "kind_of_order_is_decided_in_this_method": false}, "notes_on_the_results": {"notes": ["Spin–orbit coupling is added to the collinear state by second variation. In r²SCAN the spin moments within atomic spheres are V 1.13, Ru2 −0.04 μB.", "The spins lie in the plane at right angles to c. Along c they cost 0.043 meV per magnetic atom more, so K = −0.090 MJ/m³, to within about 0.017 from the k-points and how they are summed.", "In meV per magnetic atom, the energy along a less that along c is made of −0.0121 from spin–orbit coupling in second variation with smearing, −0.0158 from removing the smearing and −0.0150 from the dipolar fields between the atoms (without a sample's shape). Half the change in each element's spin–orbit energy is V −0.0771, Ru +0.0501, Si +0.0009. That splits what two elements cause together equally between them, and would add up to the first part if second order were exact. Here the shares add up to −0.0260, which is far from it, so they are at best a rough guide to which element causes the anisotropy.", "Orbital moments are means over a site's atoms, projected on orthogonalised (Löwdin) atomic orbitals, in second variation, and positive where parallel to the atom's spin.", "The anisotropy field 2|K|/M would be 1.24 T, but no field, magnetic hardness or energy product is given as a value where μ₀M is under 0.2 T.", "The elements' parts add up to far more than the first part, as second order isn't enough, so second variation may be far off a self-consistent result.", "The dipolar part is summed over the spin density of the run without spin–orbit coupling. It leaves out each atom's field on itself, taking an atom to be all the points that lie nearest to it. With touching spheres as the atoms, it would be −0.0152 meV per magnetic atom, in place of −0.0150.", "In its projected form, r²SCAN sees the spin density only along the direction that is being tested, so a tilt of the spins away from that direction has no exchange field.", "By the DFT code's own check, second variation's spin–orbit part may be off even in sign, through terms of higher order in the coupling or too coarse a k-mesh.", "The finest k-mesh has 3,888 points. The directions' energies are summed on it by tetrahedra, which have no smearing but converge more slowly with the k-mesh. The density, the spin and orbital moments and the elements' shares have a Gaussian smearing of 0.1 eV. The PAW data and the cutoff, of 495 eV, are the defaults of the DFT code.", "The remaining notes are on the crystal's structure and ground state.", "The magnetic order is undecided, since the lowest states are too close to rank with confidence."]}, "run_times": {"this_property": ["r²SCAN single point (6 atoms, 486 k-points, spin-polarised): 12 s on 4 vCPUs (Intel Xeon).", "NumPy and SciPy, dipolar sum over the spin density: 3 s on 4 vCPUs (Intel Xeon).", "r²SCAN single point with force-theorem magnetic anisotropy, continued from the converged state (6 atoms, 486 k-points, 3,888-point k-mesh for the non-self-consistent bands, spin-polarised): 1.7 min on 4 vCPUs (Intel Xeon).", "Together these used 7.7 vCPU-minutes."]}}